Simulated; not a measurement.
{"material": "Sc₃CoC₄ on ZnO(0001)", "family": "contacts to zinc oxide and gallium oxide", "design": {"semiconductor": "ZnO", "face": "(0001)", "contact": "Sc3CoC4"}, "name": "Sc₃CoC₄ on ZnO(0001)", "semiconductor": "ZnO", "semiconductor_face": "(0001)", "contact": "Sc3CoC4", "contact_structure": "relaxed from COD 4109719", "contact_space_group": "Immm", "spin": "none, so any magnetic order is left out", "terminating_element": null, "segregated_element": null, "method": "Periodic cells of alternating semiconductor and contact, each with two interfaces and its own orientation of the contact, which takes the strain. The learned potential PET-MAD chose each cell's endings and arrangement. Our DFT code then relaxed all but the semiconductor's middle in r²SCAN (PAW, 480 eV). A barrier joins r²SCAN's Fermi level to the bulk's HSE06 band edges through the electrostatic potential in that middle, with spin–orbit coupling in the valence edge. It is the named face's, and the interface energy is the mean of that face's and the opposite one's. The interface energy is against the bulk semiconductor and the strained contact, whose strain energy is the learned potential's, at the chemical potentials given, and against the pure element for any added atoms. A relaxation has settled once its forces are under 0.12 eV/Å and the next step promises under 0.03 eV, or once they are under 0.35 eV/Å and two steps have gained under 0.03 eV.", "check_against_measurements": {"summary": "This method failed its comparison with measurements on such contacts. Against published electron barriers of 28 contacts on ZnO and β-Ga₂O₃, it was 0.57 eV off (root mean square), and 0.28 eV too low on average. The difference between two contacts was 0.75 eV off, which is worse than the 0.25 eV of predicting none, as it makes barriers vary with the metal far more than measured ones do. Compounds and interface energies are unchecked. That comparison came before the search was made to favour stoichiometric faces, and a rerun of most of its cases was still worse than predicting none. The calculated gaps of ZnO and β-Ga₂O₃ are only 2.50 and 4.19 eV, against a measured 3.35 (as quoted in Allen's thesis, University of Canterbury, 2008) and 4.88 (as quoted by Mock et al., Physical Review B 96, 245205, 2017), so hole barriers are probably too low. So these values are this method's, and aren't known to be a real contact's.", "properties": {}}, "notes": ["on this polar face the barrier is rough, as the potential's slope in the semiconductor's middle is followed in a straight line to the face", "every interface is clean and at 0 K; the search lets the outer 3 to 4 Å of each crystal mix, which for a reactive metal can take up most or all of the contact, as that may be only 11 Å thick", "the search is short and can miss the lowest arrangement, and the barriers have no image lowering or band bending", "the k-mesh is shifted to leave out the zone's centre, so states at a band's very edge aren't sampled; a negative barrier means that the Fermi level lies in the band, and its size is rough", "VASP supplied the band edges' small steps from the k-mesh to the true extrema, and the spin–orbit shift", "the search could add or remove outer atoms, so the element that meets the contact needn't be the one that usually ends this face"], "caution": "Some of these results are doubtful; see the notes after them.", "electron_barrier_eV": -0.09, "hole_barrier_eV": 2.59, "hse06_band_gap_eV": 2.5, "interface_energy_J_per_m2": -4.98, "values_are": "means over the cells", "cells_without_a_result": 0, "barrier_standard_error_eV": 0.27, "barrier_standard_error_is": "from the 0.27 eV by which such a contact's cells usually scatter", "chemical_potentials_against_the_elements_eV": {"Zn": -1.64, "O": -1.64, "Sc": -0.54, "Co": -1.63, "C": -0.41}, "cells": [{"contact_face": "(001)", "contact_strains_percent": [2.1, -3.8], "area_angstrom2": 72.7, "formula": "C40Co10O74Sc42Zn64", "electron_barrier_eV": -0.09, "hole_barrier_eV": 2.59, "interface_energy_J_per_m2": -4.98, "rough_electron_barrier_at_the_opposite_face_eV": -0.23, "depth_of_the_deepest_atom_whose_bonding_differs_from_the_bulks_angstrom": 5.6, "k_mesh": [6, 2, 1], "largest_force_eV_per_angstrom": 0.175, "relaxation_settled": true, "thickest_mixed_layer_angstrom": 2.1, "contact_atoms": 92, "contact_atoms_over_3.6_angstrom_from_the_semiconductors": 50, "structure_from_the_learned_potential": {"lattice_angstrom": [[0.0, 5.61, 0.0], [-12.955, 0.0, 0.0], [2.732, 1.971, 38.995]], "species": ["C", "C", "C", "C", "C", "C", "C", "C", "C", "C", "Sc", "Sc", "Sc", "Sc", "Sc", "Sc", "O", "O", "O", "O", "O", "O", "O", "O", "O", "Sc", "Sc", "Sc", "Sc", "Sc", "Zn", "Zn", "Zn", "Zn", "Zn", "Zn", "Zn", "Zn", "O", "O", "O", "O", "O", "O", "O", "O", "Zn", "Zn", "Zn", "Zn", "Zn", "Zn", "Zn", "Zn", "O", "O", "O", "O", "O", "O", "O", "O", "Zn", "Zn", "Zn", "Zn", "Zn", "Zn", "Zn", "Zn", "O", "O", "O", "O", "O", "O", "O", "O", "Zn", "Zn", "Zn", "Zn", "Zn", "Zn", "Zn", "Zn", "O", "O", "O", "O", "O", "O", "O", "O", "Zn", "Zn", "Zn", "Zn", "Zn", "Zn", "Zn", "Zn", "O", "O", "O", "O", "O", "O", "O", "O", "Zn", "Zn", "Zn", "Zn", "Zn", "Zn", "Zn", "Zn", "O", "O", "O", "O", "O", "O", "O", "O", "Zn", "Zn", "Zn", "Zn", "Zn", "Zn", "Zn", "Zn", "Zn", "Zn", "Zn", "Zn", "Zn", "O", "Zn", "O", "Zn", "Zn", "O", "O", "O", "O", "O", "Sc", "Sc", "Sc", "Sc", "Sc", "O", "O", "O", "Sc", "O", "O", "O", "O", "O", "O", "O", "Sc", "Sc", "Sc", "Sc", "Sc", "C", "C", "C", "C", "C", "C", "C", "C", "C", "C", "Co", "Co", "Co", "Co", "Co", "Sc", "Sc", "Sc", "Sc", "Sc", "C", "C", "C", "C", "C", "C", "C", "C", "C", "C", "Sc", "Sc", "Sc", "Sc", "Sc", "Sc", "Sc", "Sc", "Sc", "Sc", "C", "C", "C", "C", "C", "C", "C", "C", "C", "C", "Co", "Co", "Co", "Co", "Co", "Sc", "Sc", "Sc", "Sc", "Sc"], "cartesian_positions_angstrom": [[-10.387, 4.2, -16.177], [-5.202, 3.127, -16.123], [-4.355, 2.092, -16.071], [-0.016, 2.008, -16.018], [-6.96, 5.432, -16.022], [-7.842, 0.84, -15.978], [-9.564, 3.163, -16.044], [-12.118, 0.923, -15.992], [-2.609, 5.42, -15.895], [-1.675, 4.298, -15.878], [-2.243, 2.149, -14.982], [-12.374, 4.007, -14.954], [-10.114, 0.856, -14.981], [-4.881, 5.593, -14.924], [-7.147, 3.011, -14.76], [-2.098, 5.204, -13.691], [-10.84, 5.035, -13.633], [-5.619, 4.129, -13.55], [-6.295, 1.388, -13.542], [-3.673, 0.857, -13.474], [-10.935, 2.068, -13.451], [-0.949, 1.346, -13.324], [-8.216, 4.018, -13.324], [-2.878, 3.365, -13.264], [-0.299, 4.333, -13.062], [-4.683, 2.438, -12.708], [-12.13, 0.554, -12.596], [-9.97, 3.565, -12.578], [-6.874, 5.312, -12.545], [-1.3, 2.869, -12.087], [-6.132, 1.636, -10.168], [-5.358, 4.5, -10.159], [-11.221, 4.69, -10.136], [-9.736, 2.049, -10.136], [-8.249, 4.752, -10.105], [-1.631, 4.797, -10.073], [-3.276, 2.216, -10.07], [-12.744, 1.705, -10.02], [-4.891, 4.662, -8.219], [-6.452, 1.845, -8.2], [-11.331, 4.67, -8.15], [-9.698, 1.856, -8.164], [-3.242, 1.9, -8.13], [-1.63, 4.712, -8.113], [-8.113, 4.658, -8.135], [-12.914, 1.862, -8.086], [-3.293, 5.619, -7.544], [-8.063, 2.777, -7.535], [-1.597, 2.818, -7.505], [-6.495, 5.602, -7.497], [-9.721, 5.612, -7.491], [-11.292, 2.813, -7.476], [-4.877, 2.817, -7.484], [-12.944, 5.591, -7.466], [-9.714, 0.0, -5.539], [-11.324, 2.808, -5.528], [-6.481, -0.002, -5.548], [-8.087, 2.798, -5.569], [-3.255, 0.004, -5.574], [-4.862, 2.809, -5.538], [-0.001, -0.001, -5.519], [-1.618, 2.81, -5.546], [-11.333, 4.677, -4.886], [0.002, 1.876, -4.894], [-8.098, 4.661, -4.9], [-9.702, 1.869, -4.893], [-4.859, 4.68, -4.892], [-6.479, 1.866, -4.893], [-1.639, 4.681, -4.899], [-3.236, 1.867, -4.901], [-11.336, 4.675, -2.929], [0.0, 1.87, -2.929], [-8.097, 4.675, -2.929], [-9.716, 1.87, -2.929], [-4.858, 4.675, -2.929], [-6.478, 1.87, -2.929], [-1.619, 4.675, -2.929], [-3.239, 1.87, -2.929], [-9.716, 0.0, -2.296], [-11.336, 2.805, -2.296], [-6.478, 0.0, -2.296], [-8.097, 2.805, -2.296], [-3.239, 0.0, -2.296], [-4.858, 2.805, -2.296], [0.0, 0.0, -2.296], [-1.619, 2.805, -2.296], [-9.716, 0.0, -0.316], [-11.336, 2.805, -0.316], [-6.478, 0.0, -0.316], [-8.097, 2.805, -0.316], [-3.239, 0.0, -0.316], [-4.858, 2.805, -0.316], [0.0, 0.0, -0.316], [-1.619, 2.805, -0.316], [-11.336, 4.675, 0.316], [0.0, 1.87, 0.316], [-8.097, 4.675, 0.316], [-9.716, 1.87, 0.316], [-4.858, 4.675, 0.316], [-6.478, 1.87, 0.316], [-1.619, 4.675, 0.316], [-3.239, 1.87, 0.316], [-11.336, 4.675, 2.296], [0.0, 1.87, 2.296], [-8.097, 4.675, 2.296], [-9.716, 1.87, 2.296], [-4.858, 4.675, 2.296], [-6.478, 1.87, 2.296], [-1.619, 4.675, 2.296], [-3.239, 1.87, 2.296], [-9.716, 0.0, 2.929], [-11.336, 2.805, 2.929], [-6.478, 0.0, 2.929], [-8.097, 2.805, 2.929], [-3.239, 0.0, 2.929], [-4.858, 2.805, 2.929], [0.0, 0.0, 2.929], [-1.619, 2.805, 2.929], [-9.677, -0.001, 4.956], [-11.342, 2.83, 4.94], [-6.451, -0.079, 4.966], [-8.067, 2.805, 4.99], [-3.288, -0.017, 4.897], [-4.87, 2.739, 4.857], [-0.061, 0.072, 4.885], [-1.65, 2.883, 4.922], [-11.378, 4.754, 5.521], [-0.054, 1.915, 5.639], [-8.077, 4.68, 5.69], [-9.686, 1.882, 5.694], [-4.809, 4.546, 5.688], [-6.434, 1.797, 5.528], [-1.712, 4.745, 5.732], [-3.221, 1.854, 5.288], [-11.266, 3.034, 7.503], [-10.784, 0.585, 7.67], [-13.004, -0.557, 7.553], [-7.912, 2.506, 7.801], [-5.813, 5.419, 7.776], [-6.084, 1.754, 7.577], [-0.938, 2.508, 8.018], [-7.639, 4.581, 7.827], [-4.36, 3.018, 7.802], [-2.55, 5.479, 8.151], [-0.895, 4.215, 9.187], [-2.636, 1.828, 8.859], [-4.274, 4.884, 9.014], [-10.139, 5.56, 9.372], [-8.581, 2.637, 9.649], [-8.415, 4.668, 9.765], [0.147, 4.513, 10.803], [-10.173, 1.514, 10.596], [-2.34, 1.994, 10.884], [-4.744, 5.0, 10.916], [-6.585, 4.216, 10.965], [-11.456, 2.945, 11.41], [-0.975, 0.468, 11.548], [-7.377, 2.386, 11.378], [-8.531, 0.691, 11.404], [-3.704, 3.392, 11.725], [-1.046, 3.249, 11.873], [-5.931, 1.032, 11.702], [-11.388, 0.207, 11.775], [-3.432, 0.607, 11.887], [-8.811, 3.756, 11.966], [0.3, 1.675, 12.676], [-10.488, 4.282, 12.742], [-2.225, 4.736, 12.835], [-7.422, 5.267, 12.744], [-4.628, 1.964, 13.012], [-6.785, 2.487, 14.002], [-1.645, 1.261, 14.276], [-12.046, 3.49, 14.265], [-9.411, 0.15, 14.202], [-4.202, 4.634, 14.294], [-2.496, 2.253, 14.317], [0.095, 4.523, 14.304], [-5.071, 5.619, 14.318], [-7.611, 3.46, 14.324], [-10.271, 1.132, 14.312], [-3.341, 3.435, 15.528], [-0.754, 5.682, 15.51], [-8.491, 4.546, 15.51], [-5.948, 1.164, 15.538], [-11.123, 2.292, 15.493], [-3.332, 0.62, 15.751], [-0.764, 2.87, 15.723], [-8.486, 1.751, 15.618], [-5.89, 3.956, 15.704], [-11.113, 5.102, 15.735], [-4.185, 4.529, 17.098], [-1.591, 1.172, 17.1], [-9.356, 5.658, 17.052], [-6.787, 2.274, 17.06], [-11.964, 3.407, 17.08], [-2.49, 2.338, 17.104], [0.099, 4.579, 17.084], [-7.665, 3.441, 17.072], [-5.084, 5.688, 17.098], [-10.235, 1.22, 17.054], [-4.636, 2.298, 17.877], [-2.036, 4.555, 17.878], [-9.814, 3.407, 17.843], [-7.23, 5.656, 17.848], [-12.4, 1.193, 17.857], [-2.034, 1.748, 19.333], [-12.403, 3.998, 19.325], [-7.229, 2.849, 19.31], [-4.632, 5.107, 19.328], [-9.822, 0.612, 19.304], [-2.452, 5.156, 20.128], [0.134, 1.789, 20.102], [-7.659, 0.628, 20.082], [-5.085, 2.882, 20.108], [-10.268, 3.98, 20.089], [-4.187, 1.726, 20.104], [-1.586, 4.004, 20.134], [-9.405, 2.814, 20.087], [-6.785, 5.081, 20.093], [-11.957, 0.628, 20.104], [-3.341, 0.645, 21.652], [-0.727, 2.89, 21.622], [-8.542, 1.723, 21.598], [-5.934, 3.966, 21.645], [-11.099, 5.116, 21.615], [-3.362, 3.424, 21.495], [-0.69, 5.758, 21.584], [-8.536, 4.491, 21.468], [-5.911, 1.164, 21.509], [-11.118, 2.285, 21.615]]}, "structure_relaxed_in_r2scan": {"lattice_angstrom": [[0.0, 5.61, 0.0], [-12.955, 0.0, 0.0], [2.696, 1.851, 38.97]], "species": ["C", "C", "C", "C", "C", "C", "C", "C", "C", "C", "Sc", "Sc", "Sc", "Sc", "Sc", "Sc", "O", "O", "O", "O", "O", "O", "O", "O", "O", "Sc", "Sc", "Sc", "Sc", "Sc", "Zn", "Zn", "Zn", "Zn", "Zn", "Zn", "Zn", "Zn", "O", "O", "O", "O", "O", "O", "O", "O", "Zn", "Zn", "Zn", "Zn", "Zn", "Zn", "Zn", "Zn", "O", "O", "O", "O", "O", "O", "O", "O", "Zn", "Zn", "Zn", "Zn", "Zn", "Zn", "Zn", "Zn", "O", "O", "O", "O", "O", "O", "O", "O", "Zn", "Zn", "Zn", "Zn", "Zn", "Zn", "Zn", "Zn", "O", "O", "O", "O", "O", "O", "O", "O", "Zn", "Zn", "Zn", "Zn", "Zn", "Zn", "Zn", "Zn", "O", "O", "O", "O", "O", "O", "O", "O", "Zn", "Zn", "Zn", "Zn", "Zn", "Zn", "Zn", "Zn", "O", "O", "O", "O", "O", "O", "O", "O", "Zn", "Zn", "Zn", "Zn", "Zn", "Zn", "Zn", "Zn", "Zn", "Zn", "Zn", "Zn", "Zn", "O", "Zn", "O", "Zn", "Zn", "O", "O", "O", "O", "O", "Sc", "Sc", "Sc", "Sc", "Sc", "O", "O", "O", "Sc", "O", "O", "O", "O", "O", "O", "O", "Sc", "Sc", "Sc", "Sc", "Sc", "C", "C", "C", "C", "C", "C", "C", "C", "C", "C", "Co", "Co", "Co", "Co", "Co", "Sc", "Sc", "Sc", "Sc", "Sc", "C", "C", "C", "C", "C", "C", "C", "C", "C", "C", "Sc", "Sc", "Sc", "Sc", "Sc", "Sc", "Sc", "Sc", "Sc", "Sc", "C", "C", "C", "C", "C", "C", "C", "C", "C", "C", "Co", "Co", "Co", "Co", "Co", "Sc", "Sc", "Sc", "Sc", "Sc"], "cartesian_positions_angstrom": [[-10.367, 4.244, -16.179], [-5.184, 3.182, -16.154], [-4.33, 2.159, -16.104], [-0.018, 2.072, -16.027], [-6.952, 5.498, -15.989], [-7.854, 0.921, -15.96], [-9.552, 3.201, -16.073], [-12.11, 0.981, -16.016], [-2.577, 5.478, -15.952], [-1.664, 4.35, -15.931], [-2.21, 2.219, -15.004], [-12.365, 4.054, -14.964], [-10.111, 0.945, -14.964], [-4.913, 5.637, -14.916], [-7.137, 3.005, -14.751], [-2.091, 5.256, -13.776], [-10.814, 5.087, -13.638], [-5.577, 4.142, -13.573], [-6.238, 1.401, -13.558], [-3.629, 0.931, -13.547], [-10.932, 2.128, -13.45], [-0.93, 1.395, -13.334], [-8.19, 3.992, -13.327], [-2.85, 3.427, -13.278], [-0.291, 4.417, -13.109], [-4.649, 2.474, -12.697], [-12.128, 0.597, -12.596], [-9.958, 3.627, -12.566], [-6.859, 5.319, -12.575], [-1.278, 2.934, -12.137], [-6.05, 1.605, -10.19], [-5.405, 4.472, -10.177], [-11.202, 4.696, -10.123], [-9.876, 2.011, -10.143], [-8.365, 4.821, -10.139], [-1.23, 4.548, -9.92], [-3.226, 2.215, -10.088], [-12.979, 1.719, -9.978], [-4.907, 4.639, -8.225], [-6.45, 1.83, -8.214], [-11.333, 4.665, -8.133], [-9.717, 1.85, -8.159], [-3.246, 1.877, -8.137], [-1.609, 4.678, -8.007], [-8.124, 4.662, -8.162], [-12.936, 1.848, -8.036], [-3.299, 5.594, -7.582], [-8.066, 2.775, -7.594], [-1.631, 2.777, -7.458], [-6.502, 5.594, -7.528], [-9.716, 5.608, -7.493], [-11.302, 2.806, -7.485], [-4.881, 2.797, -7.506], [-12.924, 5.59, -7.419], [-9.709, -0.007, -5.53], [-11.32, 2.799, -5.523], [-6.483, -0.011, -5.556], [-8.086, 2.791, -5.593], [-3.265, -0.008, -5.58], [-4.869, 2.797, -5.542], [0.006, -0.011, -5.473], [-1.628, 2.791, -5.499], [-11.321, 4.665, -4.884], [0.007, 1.875, -4.89], [-8.092, 4.647, -4.911], [-9.692, 1.866, -4.904], [-4.864, 4.668, -4.905], [-6.487, 1.857, -4.908], [-1.65, 4.677, -4.906], [-3.254, 1.846, -4.904], [-11.336, 4.675, -2.929], [0.0, 1.87, -2.929], [-8.097, 4.675, -2.929], [-9.716, 1.87, -2.929], [-4.858, 4.675, -2.929], [-6.478, 1.87, -2.929], [-1.619, 4.675, -2.929], [-3.239, 1.87, -2.929], [-9.716, 0.0, -2.296], [-11.336, 2.805, -2.296], [-6.478, 0.0, -2.296], [-8.097, 2.805, -2.296], [-3.239, 0.0, -2.296], [-4.858, 2.805, -2.296], [0.0, 0.0, -2.296], [-1.619, 2.805, -2.296], [-9.716, 0.0, -0.316], [-11.336, 2.805, -0.316], [-6.478, 0.0, -0.316], [-8.097, 2.805, -0.316], [-3.239, 0.0, -0.316], [-4.858, 2.805, -0.316], [0.0, 0.0, -0.316], [-1.619, 2.805, -0.316], [-11.336, 4.675, 0.316], [0.0, 1.87, 0.316], [-8.097, 4.675, 0.316], [-9.716, 1.87, 0.316], [-4.858, 4.675, 0.316], [-6.478, 1.87, 0.316], [-1.619, 4.675, 0.316], [-3.239, 1.87, 0.316], [-11.336, 4.675, 2.296], [0.0, 1.87, 2.296], [-8.097, 4.675, 2.296], [-9.716, 1.87, 2.296], [-4.858, 4.675, 2.296], [-6.478, 1.87, 2.296], [-1.619, 4.675, 2.296], [-3.239, 1.87, 2.296], [-9.716, 0.0, 2.929], [-11.336, 2.805, 2.929], [-6.478, 0.0, 2.929], [-8.097, 2.805, 2.929], [-3.239, 0.0, 2.929], [-4.858, 2.805, 2.929], [0.0, 0.0, 2.929], [-1.619, 2.805, 2.929], [-9.673, 0.002, 4.904], [-11.324, 2.862, 4.949], [-6.487, 0.015, 4.991], [-8.073, 2.856, 4.936], [-3.249, 0.142, 4.915], [-4.895, 2.848, 4.876], [-0.047, 0.138, 4.871], [-1.687, 2.976, 4.838], [-11.352, 4.762, 5.651], [-0.065, 2.009, 5.643], [-8.144, 4.692, 5.73], [-9.709, 1.892, 5.684], [-4.811, 4.722, 5.186], [-6.474, 1.913, 5.582], [-1.614, 4.798, 5.654], [-3.229, 2.026, 5.67], [-12.215, 2.316, 8.293], [-10.588, 0.607, 7.691], [-12.897, -0.429, 7.627], [-8.188, 2.275, 7.734], [-5.986, 5.436, 7.867], [-6.141, 1.726, 7.602], [-1.675, 2.56, 7.618], [-7.634, 4.458, 7.754], [-4.289, 2.623, 7.899], [-2.635, 5.466, 7.979], [-0.285, 3.851, 9.089], [-2.767, 1.519, 9.125], [-4.417, 4.612, 8.706], [-10.06, 5.295, 9.323], [-8.561, 2.482, 9.633], [-8.356, 4.499, 9.774], [0.321, 4.256, 10.904], [-10.168, 1.267, 10.546], [-2.202, 1.752, 11.013], [-4.634, 4.875, 10.79], [-6.434, 4.066, 10.929], [-11.307, 2.679, 11.567], [-0.849, 0.227, 11.6], [-7.317, 2.238, 11.292], [-8.427, 0.536, 11.326], [-3.626, 3.282, 11.666], [-0.937, 3.055, 11.895], [-5.837, 0.921, 11.628], [-11.24, -0.069, 11.801], [-3.38, 0.415, 11.917], [-8.659, 3.666, 11.916], [0.471, 1.391, 12.782], [-10.324, 4.011, 12.824], [-2.136, 4.547, 12.848], [-7.304, 5.155, 12.707], [-4.572, 1.903, 12.968], [-6.77, 2.322, 14.052], [-1.656, 1.155, 14.253], [-12.065, 3.413, 14.257], [-9.416, 0.064, 14.19], [-4.232, 4.498, 14.262], [-2.523, 2.157, 14.233], [0.061, 4.452, 14.252], [-5.086, 5.501, 14.247], [-7.596, 3.344, 14.254], [-10.293, 1.061, 14.238], [-3.362, 3.342, 15.486], [-0.778, 5.617, 15.474], [-8.511, 4.461, 15.442], [-5.966, 1.083, 15.467], [-11.133, 2.236, 15.456], [-3.365, 0.532, 15.672], [-0.794, 2.806, 15.647], [-8.526, 1.681, 15.55], [-5.92, 3.883, 15.651], [-11.151, 5.06, 15.671], [-4.219, 4.449, 17.066], [-1.629, 1.097, 17.053], [-9.371, 5.594, 17.011], [-6.806, 2.197, 17.014], [-11.984, 3.346, 17.038], [-2.522, 2.257, 17.054], [0.076, 4.51, 17.049], [-7.69, 3.356, 17.011], [-5.102, 5.616, 17.052], [-10.272, 1.134, 17.017], [-4.661, 2.228, 17.836], [-2.063, 4.484, 17.832], [-9.834, 3.35, 17.797], [-7.251, 5.599, 17.801], [-12.433, 1.141, 17.816], [-2.063, 1.679, 19.295], [-12.43, 3.936, 19.282], [-7.251, 2.783, 19.267], [-4.66, 5.047, 19.292], [-9.838, 0.562, 19.259], [-2.492, 5.068, 20.074], [0.096, 1.722, 20.062], [-7.684, 0.562, 20.04], [-5.119, 2.81, 20.073], [-10.294, 3.92, 20.043], [-4.207, 1.668, 20.08], [-1.617, 3.927, 20.083], [-9.417, 2.763, 20.039], [-6.809, 5.02, 20.039], [-11.981, 0.573, 20.062], [-3.376, 0.589, 21.636], [-0.754, 2.813, 21.584], [-8.558, 1.667, 21.586], [-5.967, 3.893, 21.595], [-11.116, 5.062, 21.537], [-3.396, 3.362, 21.48], [-0.721, 5.693, 21.537], [-8.559, 4.435, 21.436], [-5.932, 1.111, 21.508], [-11.133, 2.236, 21.557]]}}], "notes_on_the_results": {"known_limit": "This design's search didn't favour stoichiometric faces.", "notes": ["in cell 1 one or more of the contact's atoms have at least four O neighbours, as in their oxide, which the mixed layer's thickness can miss; the barrier is that of this reacted interface", "in cell 1 the two interfaces together hold much more O than the semiconductor's formula gives, as the search could add and remove atoms; a real contact with less O to draw on could have another barrier", "the chemical potentials given are in the middle of the range that the two crystals allow; the search could add or remove atoms at those, as if from a reservoir, and the interface energy includes what that gained; had the two crystals been their only source, with pure elements left over, the same cells would give about −1.7 J/m², or less if those elements reacted in turn", "at electron barriers under 0.37 eV the Fermi level is inside r²SCAN's own conduction band, whose electrons may hold the barrier up", "in its cell the two crystals have mixed, so the interface isn't abrupt: the barrier there is that of the mixed layer found, and not of the contact's own crystal and face, and the interface energy includes the heat of that reaction, as far as this thin cell and short search let it go"]}, "run_times": ["structure search with the learned potential PET-MAD, 3 runs (175 to 230 atoms): 961 to 1,538 s each on 16 vCPUs (AMD EPYC).", "r²SCAN relaxation in our DFT code (230 atoms): 915 s on 16 vCPUs (AMD EPYC).", "r²SCAN single point in our DFT code (230 atoms): 1,546 s on 16 vCPUs (AMD EPYC)."]}